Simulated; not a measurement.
{"formula": "C18H18Cu3N18Na2O6", "space_group": "P-1", "property": "magnetic ground state among collinear orders", "method": {"name": "r²SCAN+rVV10", "program": "dft", "known_error": "On insulators without a U in our tests, it told rightly whether a magnet has a net moment or is an antiferromagnet in 124 of 135, missed measured ordered moments by 0.4 μB on average, and gave an order to 9 of 22 that really have none. Its competing phases and elements may have used any of our builds. Put on one zero, their energies agreed within 0.13 meV per atom in nine of ten, but about one magnetic run in fifty ended in another state."}, "notes": ["The moments are spins alone, and a site's is that within a sphere whose radius is about 0.4 of its atom's shortest bond.", "A label such as Cu1 counts that element's sites, in the structure's order.", "r²SCAN makes azides too stable beside N₂. So an azide can seem stable though the real one would release energy by giving off N₂.", "Without a U, the gap in r²SCAN+rVV10 of a compound with moments on an open d shell can be several times too narrow."], "caution": "Some of these results are doubtful; see the notes after them.", "structure": {"cell": {"a": 8.945, "b": 9.205, "c": 10.497, "alpha": 62.95, "beta": 69.78, "gamma": 66.97}, "sites": [["Na", "2i", 0.3253, 0.8979, 0.1411], ["Cu", "1a", 0, 0, 0], ["Cu", "2i", 0.0485, 0.549, 0.102], ["C", "2i", 0.0352, 0.1408, 0.3088], ["C", "2i", 0.0409, 0.8764, 0.7811], ["C", "2i", 0.0508, 0.7522, 0.615], ["C", "2i", 0.2095, 0.7809, 0.7881], ["C", "2i", 0.2182, 0.6589, 0.623], ["C", "2i", 0.2912, 0.0529, 0.3876], ["C", "2i", 0.2954, 0.7887, 0.8753], ["C", "2i", 0.2959, 0.6734, 0.7066], ["C", "2i", 0.4634, 0.9392, 0.3566], ["O", "2i", 0.05, 0.0237, 0.1486], ["O", "2i", 0.1962, 0.0467, 0.3047], ["O", "2i", 0.2387, 0.8721, 0.9569], ["N", "2i", 0.0638, 0.2658, 0.8294], ["N", "2i", 0.1028, 0.2891, 0.7011], ["N", "2i", 0.1403, 0.3969, 0.9893], ["N", "2i", 0.1448, 0.3028, 0.5805], ["N", "2i", 0.2509, 0.4704, 0.1722], ["N", "2i", 0.2697, 0.2919, 0.9815], ["N", "2i", 0.272, 0.5453, 0.2294], ["N", "2i", 0.2992, 0.6136, 0.2844], ["N", "2i", 0.3937, 0.1886, 0.9734], ["H", "2i", 0.0086, 0.2614, 0.4517], ["H", "2i", 0.2324, 0.0083, 0.5035], ["H", "2i", 0.283, 0.577, 0.5607], ["H", "2i", 0.2904, 0.1845, 0.3527], ["H", "2i", 0.4266, 0.7134, 0.8698], ["H", "2i", 0.4241, 0.6017, 0.7131], ["H", "2i", 0.4611, 0.8086, 0.3916], ["H", "2i", 0.4558, 0.0639, 0.5841], ["H", "2i", 0.4806, 0.0152, 0.7598]], "relaxed_in": "r²SCAN+rVV10", "starting_structure": "a measured one from the Crystallography Open Database"}, "values": {"magnetic_order": "ferromagnetic", "kind_of_order_is_decided_in_this_method": false, "net_moment_μB_per_formula_unit": 3.0, "magnetisation_T": 0.05, "site_moments_μB": {"Cu1": 0.68, "Cu2": 0.52, "O1": 0.06, "O3": 0.05, "N1": 0.04, "N3": 0.04, "N4": 0.04, "N5": 0.03, "N8": 0.04, "N9": 0.04}, "list_of_orders": [{"order": "spins opposed in none of the Cu2–Cu2 pairs at 3.13 Å, none of the Cu1–Cu2 pairs at 3.67 Å, all of the Cu2–Cu2 pairs at 7.40 Å and all at 7.75 Å", "energy_meV_per_magnetic_atom": -0.5}, {"order": "spins opposed in none of the Cu2–Cu2 pairs at 3.13 Å, none of the Cu1–Cu2 pairs at 3.67 Å, all of the Cu2–Cu2 pairs at 7.40 Å and none at 7.75 Å", "energy_meV_per_magnetic_atom": -0.3}, {"order": "spins opposed in none of the Cu2–Cu2 pairs at 3.13 Å, none of the Cu1–Cu2 pairs at 3.67 Å, none of the Cu2–Cu2 pairs at 7.40 Å and all at 7.75 Å", "energy_meV_per_magnetic_atom": -0.1}, {"order": "parallel spins", "energy_meV_per_magnetic_atom": 0}, {"order": "spins opposed in all of the Cu2–Cu2 pairs at 3.13 Å, none of the Cu1–Cu2 pairs at 3.67 Å, all of the Cu2–Cu2 pairs at 7.40 Å and all at 7.75 Å", "energy_meV_per_magnetic_atom": 5.7}]}, "ground_state": {"method": "r²SCAN+rVV10", "program": "dft", "energy_above_hull_meV_per_atom": 374}, "notes_on_the_results": {"notes": ["By their coarse meshes of k-points, the list's energies can be several meV off.", "Its volume ends 6% smaller than in the measured structure from which it began. The calculation leaves out thermal and zero-point expansion.", "The magnetic order is undecided, since the lowest states are too close to rank with confidence. One of them has opposed spins and no net moment, and the values are for another.", "No state is clearly lower than this one, of those found from 18 collinear starts. The list's distances and energies, per Cu, are from rougher runs with fewer k-points, on the structure relaxed from parallel spins. With the full k-points, and relaxed only where that promised a gain, the best other state lies 0.5 meV per Cu lower. That is so slight that parallel spins are shown by convention. The list leaves out further states, from +0.5 up."]}}